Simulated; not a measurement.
{"material": "amorphous SiO₂/largely crystalline HfO₂ with an oxide layer of 75% Ga and 25% Al", "family": "dipole layers between amorphous silica and largely crystalline hafnia", "design": {"dopant": "Al", "codopant": "Ga", "share": 75}, "added_cations_1e14_per_cm2": {"Al": 1.81, "Ga": 5.44}, "method": "Learned potentials made this structure. NEP89 quenched the two films, and PET-MAD relaxed them, and then, with every mass set to 25 u, melted the middle of the stack at 5000 K, held it at 3200 K for 4.5 ps, cooled it to 1400 K in 9 ps and then to 100 K, and relaxed it. r²SCAN at 500 eV (PAW, Γ point, dipole correction) then relaxed it for up to 12 steps, towards 0.12 eV/Å. Atoms tagged 0 stayed where the potentials put them, and those tagged 2 moved as one body. The undoped stacks' and crystalline oxides' values were calculated beforehand in the DFT code, with the same PAW files. A threshold shift is the vacuum step of a blank, which is the same stack with a layer of HfO₂, less this stack's.", "check_against_measurements": "This method missed its check: for six elements, differences between mean shifts were 0.32 V off, where 0.25 was allowed and predicting no change gives 0.44. That supports a large change's direction, and not its size. The other quantities are unchecked. Measured with Al alone, in other stacks: +40 mV for each 10¹⁴/cm² (Suarez-Segovia et al., IEEE Electron Device Letters), and +0.12 V for 0.56 nm of its oxide (Zheng et al., IEEE Transactions on Electron Devices, 2022). No measured shift was compared for Ga.", "limits": "There is no silicon channel, gate metal or fixed charge, and the layer was put at the interface by hand. The potentials have no explicit long-range electrostatics. PET-MAD's energies favour large dipoles more than r²SCAN's do, so it probably exaggerates differences between layers. The slab's free faces can set its gap. The melt's height is fixed by an assumed volume for each oxide, which the added thickness mostly repeats.", "note": "This is one small glass. Its step scatters from glass to glass by 0.6 to 1.2 V, depending on the layer, so only the mean of many is a prediction. A state's shares are as the DFT code divides it among the atoms, and another division would give other shares.", "zero_of_the_shifts": "The blank only adds HfO₂ to HfO₂, which should shift nothing, yet its vacuum step lies 0.26 ± 0.05 V from that of the stack with no layer, for an unknown cause. So the zero of these shifts is unsure by about that much, and those from the blank were mostly more negative than the measured ones.", "threshold_shift_of_all_cells_V": {"mean": 0.098, "standard_error": 0.073, "cells": 128, "mean_from_the_stack_with_no_layer": 0.363}, "r2SCAN": {"vacuum_step_hafnia_less_silica_eV": -0.8, "slab_gap_eV": 3.881, "highest_filled_state_shares": {"O": 0.95, "Si": 0.0, "Hf": 0.05, "Al": 0.0, "Ga": 0.0}, "lowest_empty_state_shares": {"O": 0.57, "Si": 0.02, "Hf": 0.18, "Al": 0.01, "Ga": 0.23}, "threshold_shift_V": -0.744, "largest_force_left_eV_per_angstrom": 0.177, "dopants": {"Al": {"effective_coordination_number": 4.58, "oxygen_bond_angstrom": 1.845, "share_of_its_oxygens_on_Si": 0.4, "share_of_its_oxygens_on_Hf": 0.5}, "Ga": {"effective_coordination_number": 3.7, "oxygen_bond_angstrom": 1.833, "share_of_its_oxygens_on_Si": 0.37, "share_of_its_oxygens_on_Hf": 0.53}}, "Si_O_Si_bridges": 39, "oxygens_on_one_Si": 18, "O_O_bonds": 0}, "structure_from_the_learned_potentials": {"cell_angstrom": [10.5, 10.5, 29.0], "elements": "O Si Si Si O O O Si O O O O O O O Si O O Si Si O O Si O O Si O O Si O Si O Si O Si O O O Si O O O O O Si Si O O O Si O O O O Si O O Si O O O O O Si O Si O Si Si Si O O O O O Hf O Hf O O Hf Hf Hf Hf Hf O O O Hf O O O O Hf O Hf O O O O O O O O O O O O O Hf O Hf Hf O Hf Hf O O O O Hf Hf O O O Hf O O Hf O Hf Hf Hf O O O Hf O O O O Hf O O O O O O O O O Al Ga Ga O O Ga Ga Ga Al O O Ga O", "tags": "11101010011010101100010010001110100001111110111101101010100001010011101011112111111121212122222122121222122212212221111121112221112222112212212111111111111111111111", "positions_angstrom": [[0.694, 6.463, 12.769], [6.154, 9.909, 10.328], [1.814, 1.64, 11.445], [6.634, 8.382, 7.617], [7.149, 7.751, 15.3], [3.826, 2.789, 8.932], [6.806, 1.21, 13.593], [9.465, 2.589, 8.384], [0.504, 2.255, 7.921], [7.257, 0.403, 11.006], [2.918, 7.52, 11.735], [0.215, 10.23, 7.878], [5.683, 8.82, 11.412], [9.564, 5.928, 6.197], [4.971, 0.463, 9.882], [0.152, 10.073, 6.243], [0.52, 7.712, 17.516], [5.731, 2.91, 10.702], [8.408, 1.641, 5.948], [4.251, 2.934, 7.392], [5.741, 6.997, 7.619], [0.745, 5.488, 10.286], [5.97, 5.375, 7.54], [7.142, 5.053, 6.476], [7.027, 4.954, 11.56], [5.689, 0.572, 6.21], [8.088, 7.968, 7.073], [10.138, 7.206, 8.508], [9.617, 2.853, 11.454], [8.493, 9.719, 12.901], [5.915, 4.515, 10.475], [8.391, 1.663, 7.582], [4.51, 1.989, 10.176], [6.766, 9.087, 9.059], [2.854, 0.858, 6.255], [1.548, 0.157, 5.583], [4.211, 0.313, 5.54], [1.284, 0.845, 10.121], [1.346, 7.812, 12.044], [8.242, 6.393, 13.435], [4.6, 5.376, 10.695], [9.019, 1.78, 12.447], [9.492, 4.399, 12.034], [4.683, 4.481, 7.093], [10.338, 6.788, 10.016], [6.052, 8.694, 16.158], [10.407, 7.693, 15.074], [9.177, 2.504, 9.968], [3.076, 2.492, 6.33], [5.104, 2.547, 17.143], [8.902, 6.637, 10.807], [6.43, 4.784, 8.975], [0.548, 8.094, 10.69], [9.149, 4.119, 7.988], [8.377, 5.674, 11.978], [2.651, 0.53, 7.866], [1.516, 0.992, 12.867], [9.586, 7.378, 6.974], [9.504, 0.503, 5.549], [8.792, 3.213, 5.549], [6.974, 1.133, 5.359], [3.351, 2.003, 11.306], [6.045, 9.573, 6.704], [2.079, 10.202, 13.693], [5.433, 1.809, 7.246], [8.686, 4.574, 6.494], [8.119, 2.113, 15.784], [7.85, 0.625, 12.486], [6.794, 2.336, 14.773], [1.196, 0.878, 8.5], [6.318, 1.642, 17.788], [10.424, 8.464, 6.077], [8.491, 3.263, 19.648], [9.622, 9.628, 18.168], [4.606, 8.614, 15.485], [8.777, 8.474, 14.358], [10.177, 1.219, 21.826], [3.289, 3.75, 19.437], [4.889, 7.633, 19.999], [4.761, 5.018, 19.934], [6.7, 8.518, 19.52], [1.623, 6.138, 18.066], [3.106, 8.927, 19.415], [4.933, 6.181, 18.207], [6.677, 4.998, 23.214], [1.741, 5.047, 19.821], [4.928, 8.95, 23.579], [1.327, 7.908, 19.929], [4.928, 7.582, 22.108], [9.264, 9.94, 15.65], [3.172, 3.748, 21.628], [6.676, 6.466, 21.82], [10.18, 3.748, 21.631], [10.176, 4.997, 23.217], [3.174, 1.219, 21.823], [10.326, 4.254, 19.552], [4.924, 3.701, 23.579], [1.429, 8.947, 23.58], [4.738, 10.072, 19.436], [10.176, 6.467, 21.824], [1.143, 8.997, 13.082], [1.428, 3.7, 23.591], [1.426, 0.89, 23.641], [8.426, 0.893, 23.64], [3.568, 2.273, 17.749], [8.423, 6.145, 23.638], [6.684, 3.746, 21.631], [4.928, 0.891, 23.633], [5.093, 2.481, 20.031], [4.927, 2.332, 22.107], [6.684, 8.995, 21.625], [8.277, 0.44, 17.258], [1.426, 7.582, 22.106], [1.425, 6.144, 23.638], [8.427, 7.584, 22.106], [9.795, 3.492, 16.147], [2.487, 4.606, 12.682], [8.376, 4.895, 16.335], [1.945, 10.179, 18.161], [3.595, 9.949, 13.235], [10.176, 10.244, 23.211], [0.513, 9.436, 16.595], [1.467, 2.477, 19.692], [6.876, 6.001, 18.937], [3.178, 6.468, 21.824], [6.679, 10.247, 23.21], [10.179, 8.996, 21.624], [7.416, 10.398, 19.147], [6.65, 4.175, 19.532], [8.499, 7.895, 20.005], [1.426, 2.335, 22.115], [8.428, 2.336, 22.113], [3.176, 10.243, 23.21], [8.432, 3.702, 23.59], [5.645, 3.985, 17.722], [4.634, 6.797, 13.456], [3.175, 4.996, 23.215], [6.68, 1.218, 21.82], [0.171, 4.415, 14.691], [4.928, 6.144, 23.641], [8.43, 8.95, 23.581], [7.066, 5.572, 15.12], [3.176, 8.995, 21.623], [3.261, 7.478, 18.048], [10.472, 1.592, 17.099], [0.476, 4.241, 17.566], [5.311, 5.941, 16.073], [10.06, 6.097, 19.08], [5.341, 2.319, 15.553], [1.76, 10.285, 15.25], [2.284, 6.389, 15.675], [0.962, 4.814, 11.898], [0.804, 6.127, 14.653], [4.379, 8.493, 12.57], [0.777, 2.955, 11.48], [6.776, 10.108, 16.248], [3.703, 5.769, 12.168], [1.587, 1.478, 18.111], [5.879, 0.922, 19.412], [10.101, 7.984, 19.16], [3.27, 4.961, 17.814], [6.023, 8.058, 17.65], [3.959, 6.907, 15.227], [6.896, 3.842, 14.18]]}, "structure_after_r2SCAN": {"cell_angstrom": [10.5, 10.5, 29.0], "elements": "O Si Si Si O O O Si O O O O O O O Si O O Si Si O O Si O O Si O O Si O Si O Si O Si O O O Si O O O O O Si Si O O O Si O O O O Si O O Si O O O O O Si O Si O Si Si Si O O O O O Hf O Hf O O Hf Hf Hf Hf Hf O O O Hf O O O O Hf O Hf O O O O O O O O O O O O O Hf O Hf Hf O Hf Hf O O O O Hf Hf O O O Hf O O Hf O Hf Hf Hf O O O Hf O O O O Hf O O O O O O O O O Al Ga Ga O O Ga Ga Ga Al O O Ga O", "tags": "11101010011010101100010010001110100001111110111101101010100001010011101011112111111121212122222122121222122212212221111121112221112222112212212111111111111111111111", "positions_angstrom": [[0.696, 6.381, 12.792], [6.165, 9.884, 10.345], [1.851, 1.561, 11.471], [6.634, 8.382, 7.617], [7.41, 7.607, 15.383], [3.826, 2.789, 8.932], [6.98, 1.103, 13.614], [9.465, 2.589, 8.384], [0.504, 2.255, 7.921], [7.321, 0.297, 11.04], [2.921, 7.475, 11.815], [0.215, 10.23, 7.878], [5.631, 8.806, 11.403], [9.564, 5.928, 6.197], [5.023, 0.468, 9.872], [0.152, 10.073, 6.243], [0.743, 7.289, 17.632], [5.755, 2.899, 10.686], [8.408, 1.641, 5.948], [4.251, 2.934, 7.392], [5.741, 6.997, 7.619], [0.784, 5.447, 10.268], [5.97, 5.375, 7.54], [7.142, 5.053, 6.476], [7.038, 4.931, 11.574], [5.689, 0.572, 6.21], [8.088, 7.968, 7.073], [10.138, 7.206, 8.508], [9.679, 2.762, 11.462], [8.577, 9.562, 12.944], [5.929, 4.506, 10.479], [8.391, 1.663, 7.582], [4.532, 1.98, 10.17], [6.766, 9.087, 9.059], [2.854, 0.858, 6.255], [1.548, 0.157, 5.583], [4.211, 0.313, 5.54], [1.3, 0.812, 10.123], [1.343, 7.741, 12.094], [8.363, 6.283, 13.451], [4.596, 5.334, 10.704], [9.169, 1.607, 12.404], [9.527, 4.304, 12.036], [4.683, 4.481, 7.093], [10.367, 6.745, 10.009], [6.292, 8.525, 16.259], [10.591, 7.43, 15.17], [9.208, 2.491, 9.969], [3.076, 2.492, 6.33], [5.627, 2.461, 17.252], [8.939, 6.541, 10.801], [6.43, 4.784, 8.975], [0.565, 8.035, 10.728], [9.149, 4.119, 7.988], [8.424, 5.585, 11.985], [2.651, 0.53, 7.866], [1.572, 0.896, 12.894], [9.586, 7.378, 6.974], [9.504, 0.503, 5.549], [8.792, 3.213, 5.549], [6.974, 1.133, 5.359], [3.381, 1.948, 11.311], [6.045, 9.573, 6.704], [2.07, 10.1, 13.772], [5.433, 1.809, 7.246], [8.686, 4.574, 6.494], [8.448, 1.924, 15.751], [7.976, 0.475, 12.5], [7.13, 2.217, 14.788], [1.196, 0.878, 8.5], [6.858, 1.566, 17.931], [10.424, 8.464, 6.077], [8.774, 3.02, 19.861], [9.835, 9.264, 18.229], [4.858, 8.424, 15.555], [9.011, 8.314, 14.378], [10.503, 0.929, 21.985], [3.635, 3.386, 19.522], [5.17, 7.45, 20.135], [5.04, 4.742, 19.996], [7.052, 8.111, 19.634], [1.928, 5.803, 18.25], [3.391, 8.607, 19.57], [5.225, 5.911, 18.254], [7.003, 4.708, 23.374], [2.052, 4.657, 19.937], [5.254, 8.66, 23.738], [1.613, 7.555, 20.053], [5.254, 7.292, 22.268], [9.467, 9.678, 15.74], [3.499, 3.457, 21.788], [7.003, 6.176, 21.979], [10.506, 3.457, 21.791], [10.502, 4.706, 23.376], [3.501, 0.928, 21.982], [10.621, 3.918, 19.704], [5.25, 3.41, 23.738], [1.756, 8.656, 23.74], [4.682, 10.024, 19.411], [10.502, 6.176, 21.983], [1.088, 8.92, 13.143], [1.755, 3.41, 23.75], [1.752, 0.599, 23.8], [8.753, 0.603, 23.799], [4.203, 2.109, 17.918], [8.749, 5.854, 23.797], [7.01, 3.455, 21.79], [5.254, 0.601, 23.792], [5.475, 2.225, 20.188], [5.253, 2.042, 22.267], [7.01, 8.705, 21.785], [8.515, 0.199, 17.375], [1.752, 7.291, 22.265], [1.752, 5.853, 23.798], [8.754, 7.293, 22.266], [9.986, 3.357, 16.263], [2.496, 4.599, 12.724], [8.632, 4.786, 16.44], [2.003, 9.807, 18.278], [3.588, 9.821, 13.354], [10.503, 9.953, 23.371], [0.687, 8.993, 16.656], [1.705, 2.102, 19.864], [7.145, 5.884, 19.147], [3.505, 6.177, 21.983], [7.005, 9.956, 23.37], [10.505, 8.706, 21.784], [7.517, 10.029, 19.17], [6.975, 4.0, 19.739], [8.86, 7.624, 20.184], [1.752, 2.044, 22.274], [8.755, 2.046, 22.272], [3.502, 9.953, 23.37], [8.758, 3.411, 23.749], [6.163, 3.912, 17.804], [4.744, 6.722, 13.438], [3.502, 4.705, 23.374], [7.006, 0.927, 21.98], [0.342, 4.225, 14.762], [5.255, 5.853, 23.8], [8.756, 8.66, 23.741], [7.341, 5.432, 15.187], [3.502, 8.705, 21.783], [3.546, 7.176, 18.159], [10.329, 1.417, 17.52], [0.732, 3.99, 17.672], [5.552, 5.725, 16.076], [10.323, 5.75, 19.297], [5.753, 2.247, 15.662], [1.763, 10.126, 15.33], [2.535, 6.228, 15.64], [0.997, 4.764, 11.873], [1.054, 5.898, 14.658], [4.419, 8.428, 12.641], [0.837, 2.896, 11.501], [6.951, 9.964, 16.342], [3.738, 5.736, 12.197], [1.276, 0.923, 18.55], [6.026, 0.659, 19.341], [10.395, 7.616, 19.273], [3.576, 4.658, 17.907], [6.272, 7.825, 17.732], [4.213, 6.734, 15.258], [7.263, 3.725, 14.192]]}, "run_times": ["melt and quench of 2 cells with the learned potential PET-MAD, 64 runs (164 atoms): 2,758 to 4,999 s each on 4 vCPUs (AMD EPYC, Intel Xeon).", "r²SCAN relaxation, 128 runs (164 atoms): 114 to 558 s each on 16 vCPUs (AMD EPYC, Intel Xeon).", "HSE06 single point, 4 runs (164 atoms): 427 to 525 s each on 16 vCPUs (AMD EPYC)."]}